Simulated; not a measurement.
{"formula": "CoAu3Zn4", "space_group": "P4/mmm", "property": "magnetic ground state among collinear orders", "method": {"name": "r²SCAN", "program": "dft", "known_error": "On metals of V to Ni other than oxides and halides in our tests, it told rightly whether a magnet has a net moment or is an antiferromagnet in 82 of 96, made strong magnets' net moments 14% too large on average, and gave moments to 13 of 22 that have no magnetic order. Its competing phases and elements may have used any of our builds. Put on one zero, their energies agreed within 0.13 meV per atom in nine of ten, but about one magnetic run in fifty ended in another state."}, "notes": ["The moments are spins alone, and a site's is that within a sphere whose radius is about 0.4 of its atom's shortest bond.", "The values with spin–orbit coupling rest on a further run, with no atom moved and the spins started along c. All the others leave it out.", "r²SCAN puts the magnetic metals Cr, Fe and Co too low in energy beside many of their compounds, so one that has been made can seem unstable, most of all where that element is among its competing phases.", "Plain r²SCAN's moments in the antiferromagnetic metals that we tested were about right where the measured ones are large, but 1 to 2 μB too high where those are about 2 μB or less. Plain r²SCAN also gives moments, small or large, to many metals that have no magnetic order."], "caution": "Some of these results are doubtful; see the notes after them.", "structure": {"cell": {"a": 3.058, "c": 12.616}, "sites": [["Co", "1a", 0, 0, 0], ["Au", "1b", 0, 0, 0.5], ["Au", "2g", 0, 0, 0.2353], ["Zn", "2h", 0.5, 0.5, 0.1045], ["Zn", "2h", 0.5, 0.5, 0.3678]], "relaxed_in": "r²SCAN", "starting_structure": "a calculated one from the Alexandria database"}, "values": {"magnetic_order": "antiferromagnetic", "kind_of_order_is_decided_in_this_method": true, "net_moment_μB_per_formula_unit": 0.0, "site_moments_μB": {"Co": [1.59, -1.59]}, "with_spin_orbit": {"sizes_of_spin_moments_μB": {"Co": 1.59}}, "without_it_on_the_same_k_points": {"sizes_of_spin_moments_μB": {"Co": 1.59}}, "list_of_orders": [{"order": "the ground state's order (spins opposed in all of the Co–Co pairs at 3.07 Å, none at 4.34 Å and none at 12.51 Å)", "energy_meV_per_magnetic_atom": -84}, {"order": "spins opposed in all of the Co–Co pairs at 3.07 Å, none at 4.34 Å and all at 12.51 Å", "energy_meV_per_magnetic_atom": -77}, {"order": "spins opposed in half of the Co–Co pairs at 3.07 Å, all at 4.34 Å and all at 12.51 Å", "energy_meV_per_magnetic_atom": -75}, {"order": "spins opposed in half of the Co–Co pairs at 3.07 Å, all at 4.34 Å and none at 12.51 Å", "energy_meV_per_magnetic_atom": -68}, {"order": "parallel spins", "energy_meV_per_magnetic_atom": 0}]}, "ground_state": {"method": "r²SCAN", "program": "dft", "energy_above_hull_meV_per_atom": 39}, "notes_on_the_results": {"notes": ["By their coarse meshes of k-points, the list's energies can be several meV off.", "Spins are opposed in all of the Co–Co pairs at 3.06 Å and in none at 4.32 Å. The spins form alternating (110) layers, 2.2 Å apart.", "This is the lowest state found from eight collinear starts. The list's distances and energies, per Co, are from rougher runs with fewer k-points, on the structure relaxed from parallel spins. With the two compared states relaxed and with the full k-points, this state lies 97 meV per Co below parallel spins. The list leaves out further states, from −25 up."]}}